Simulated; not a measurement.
{"formula": "MgRh4Ge6", "space_group": "I-42m", "property": "optical response and colour of a metal", "method": {"name": "r²SCAN", "program": "dft", "known_error": "In our tests on 21 metals, its reflectance near 633 nm missed the measured one by 4 percentage points in the median, but by 19 to 28 in copper, TiN and AuAl₂, and in an earlier test by 38 in VN."}, "notes": ["The spectrum is that of independent particles, without local fields or spin–orbit coupling. The free electrons' damping isn't calculated, but taken as 0.1 eV. The transitions between bands are smeared by 0.1 eV, and their lifetimes, which would smooth peaks and dips, are left out.", "A reflectance is a flat surface's at normal incidence, and the colour is that of its mirror reflection in daylight. They and ε are means over polarisations. The film is free-standing and has that mean ε, and the sunlight is AM1.5G. The sphere is far smaller than the wavelength, and a value for a range is a mean over photon energy.", "The lowest plasmon is taken as the first energy at which ε₁ rises through zero with an ε₂ under 2, or under 5 if that zero is sharp. The strongest peak of energy loss can lie far higher. Over 8 eV ε₁ often grazes zero, so the plasmon can be many eV wide, and another zero could have counted. Its energy hasn't been tested against measurement."], "values": {"unscreened_plasma_energy_of_free_electrons_eV": 2.96, "least_unscreened_plasma_energy_over_polarisations_eV": 1.8, "polarisation_of_plasmon_and_onset": "across c", "lowest_plasmon_eV": 18.98, "interband_onset_eV": null, "reflectance_percent": {"450 nm": 46, "550 nm": 49, "633 nm": 45, "650 nm": 45}, "permittivity_at_633_nm": {"ε1": 13, "ε2": 16}, "interband_ε2": {"0.5 eV": 28, "0.75 eV": 25, "1 eV": 20, "1.25 eV": 16, "1.5 eV": 14, "2 eV": 16, "3 eV": 16, "5 eV": 11}, "colour_CIELAB": {"L*": 75, "a*": -2, "b*": 2, "C*": 2}, "sunlight_absorbed_by_an_opaque_piece_percent": 52, "daylight_through_a_10_nm_film_percent": 23, "width_of_hyperbolic_range_eV": 0.0, "absorption_of_a_small_sphere_in_water_um2_per_um3": {"400 to 700 nm": 10, "700 to 1350 nm": 5.2}, "mean_interband_ε2_from_800_to_2500_nm": 20}, "structure": {"cell": {"a": 6.438, "c": 9.051}, "sites": [["Mg", "2a", 0, 0, 0], ["Rh", "8i", 0.1895, 0.1895, 0.4193], ["Ge", "4c", 0, 0.5, 0], ["Ge", "8i", 0.1587, 0.1587, 0.7036]], "relaxed_in": "r²SCAN", "starting_structure": "a guess, made by putting other elements into another crystal's structure, and relaxing or resizing it with learned potentials"}, "ground_state": {"method": "r²SCAN", "program": "dft", "energy_above_hull_meV_per_atom": 14, "magnetic_order": "none"}, "notes_on_the_results": {"notes": ["The free electrons' plasma energy is 2.96 eV (3.4 across c and 1.8 along c). The plasmon is given for light polarised across c, where the crystal conducts best. That polarisation's ε₁ first rises through zero at 1.03 eV, but with an ε₂ of 21 that is too damped to count as a plasmon. The lowest zero that is sharp, or has little loss, is the plasmon at 18.98 eV.", "Up to 8 eV, the mean ε₂ of the transitions between bands has local peaks of 28 at 0.6 eV and 20 at 2.2 eV. For light polarised across c, the ε₂ of the transitions between bands is already over 1 at 0.3 eV, the lowest energy that is looked at, so no onset is given. A clear window, in which it stays under 1 just above the plasmon, is looked for only where the plasmon lies under 5 eV.", "At 633 nm, depending on the polarisation, it reflects 46% across c and 43% along c, a contrast of 3 points.", "The absorption of a small sphere of it in water has no strong, clear peak between 0.5 and 5 eV, but rises to 48 μm² per μm³ by 5 eV. The sphere's plasmon needs ε₁ near −3.5 and a small ε₂.", "From 0.31 eV to 1.02 eV, ε₁ is negative for one polarisation and positive for another, and that is the widest of several such stretches. But to count as hyperbolic it has to be larger in size than ε₂ in both, and no such range is 0.05 eV wide. Within that stretch it comes nearest at 0.35 eV, where ε is −33 + 54i across c and 7.2 + 9.8i along c."]}, "run_times": {"this_property": ["r²SCAN single point with independent-particle optics (11 atoms, 7×7×7 k-mesh, 158 bands, k·p interpolation between the k-points): 2.1 min on 4 vCPUs (AMD EPYC)."]}}